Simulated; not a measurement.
{"formula": "Fe4PdAl5", "space_group": "P4/mmm", "property": "magnetic ground state among collinear orders", "method": {"name": "r²SCAN", "program": "dft", "known_error": "On metals of V to Ni other than oxides and halides in our tests, it told rightly whether a magnet has a net moment or is an antiferromagnet in 82 of 96, made strong magnets' net moments 14% too large on average, and gave moments to 13 of 22 that have no magnetic order. Its competing phases and elements may have used any of our builds. Put on one zero, their energies agreed within 0.13 meV per atom in nine of ten, but about one magnetic run in fifty ended in another state."}, "notes": ["The moments are spins alone, and a site's is that within a sphere whose radius is about 0.4 of its atom's shortest bond.", "A label such as Fe1 counts that element's sites, in the structure's order.", "r²SCAN puts the magnetic metals Cr, Fe and Co too low in energy beside many of their compounds, so one that has been made can seem unstable, most of all where that element is among its competing phases.", "Plain r²SCAN's moments in the antiferromagnetic metals that we tested were about right where the measured ones are large, but 1 to 2 μB too high where those are about 2 μB or less. Plain r²SCAN also gives moments, small or large, to many metals that have no magnetic order."], "caution": "Some of these results are doubtful; see the notes after them.", "values": {"magnetic_order": "antiferromagnetic", "kind_of_order_is_decided_in_this_method": true, "net_moment_μB_per_formula_unit": 0.0, "site_moments_μB": {"Fe1": [1.82, -1.82], "Fe2": [2.21, -2.21], "Pd": [0.08, -0.08]}, "list_of_orders": [{"order": "the ground state's order (spins opposed in none of the Fe2–Fe2 pairs at 2.69 Å, none of the Fe1–Fe2 pairs at 2.79 Å, all of the Fe1–Fe1 pairs at 2.98 Å and none at 5.99 Å)", "energy_meV_per_magnetic_atom": -134}, {"order": "spins opposed in none of the Fe2–Fe2 pairs at 2.69 Å, none of the Fe1–Fe2 pairs at 2.79 Å, all of the Fe1–Fe1 pairs at 2.98 Å and all at 5.99 Å", "energy_meV_per_magnetic_atom": -118}, {"order": "spins opposed in none of the Fe2–Fe2 pairs at 2.69 Å, all of the Fe1–Fe2 pairs at 2.79 Å, all of the Fe1–Fe1 pairs at 2.98 Å and none at 5.99 Å (1.0 to 2.2 μB on Fe)", "energy_meV_per_magnetic_atom": -73}, {"order": "spins opposed in all of the Fe2–Fe2 pairs at 2.69 Å, none of the Fe1–Fe2 pairs at 2.79 Å, all of the Fe1–Fe1 pairs at 2.98 Å and none at 5.99 Å", "energy_meV_per_magnetic_atom": -22}, {"order": "parallel spins", "energy_meV_per_magnetic_atom": 0}]}, "structure": {"cell": {"a": 2.982, "c": 14.273}, "sites": [["Fe", "2g", 0, 0, 0.2098], ["Fe", "2g", 0, 0, 0.4056], ["Pd", "1a", 0, 0, 0], ["Al", "1d", 0.5, 0.5, 0.5], ["Al", "2h", 0.5, 0.5, 0.1125], ["Al", "2h", 0.5, 0.5, 0.3038]], "relaxed_in": "r²SCAN", "starting_structure": "a calculated one from the Alexandria database"}, "ground_state": {"method": "r²SCAN", "program": "dft", "energy_above_hull_meV_per_atom": 42}, "notes_on_the_results": {"notes": ["By their coarse meshes of k-points, the list's energies can be several meV off.", "Spins are parallel out to 2.79 Å, and opposed in all of the Fe1–Fe1 pairs at 2.98 Å and in all of the Fe2–Fe2 pairs at 2.98 Å. The spins form alternating (110) layers, 2.1 Å apart.", "This is the lowest state found from 40 collinear starts. The list's distances and energies, per Fe, are from rougher runs with fewer k-points, on one structure close to the final one. With the two compared states relaxed and with the full k-points, this state lies 88 meV per Fe below parallel spins. The list leaves out further states, from −0.5 up."]}}